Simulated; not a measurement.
{"material": "amorphous SiO₂/largely crystalline HfO₂ with an oxide layer of Zr", "family": "dipole layers between amorphous silica and largely crystalline hafnia", "design": {"dopant": "Zr", "codopant": null, "share": 50}, "added_cations_1e14_per_cm2": {"Zr": 7.26}, "method": "Learned potentials made this structure. NEP89 quenched the two films, and PET-MAD relaxed them, and then, with every mass set to 25 u, melted the middle of the stack at 5000 K, held it at 3200 K for 4.5 ps, cooled it to 1400 K in 9 ps and then to 100 K, and relaxed it. r²SCAN at 500 eV (PAW, Γ point, dipole correction) then relaxed it for up to 12 steps, towards 0.12 eV/Å. Atoms tagged 0 stayed where the potentials put them, and those tagged 2 moved as one body. The undoped stacks' and crystalline oxides' values were calculated beforehand in the DFT code, with the same PAW files. A threshold shift is the vacuum step of a blank, which is the same stack with a layer of HfO₂, less this stack's.", "check_against_measurements": "This method missed its check: for six elements, differences between mean shifts were 0.32 V off, where 0.25 was allowed and predicting no change gives 0.44. That supports a large change's direction, and not its size. The other quantities are unchecked. No measured shift was compared for Zr.", "limits": "There is no silicon channel, gate metal or fixed charge, and the layer was put at the interface by hand. The potentials have no explicit long-range electrostatics. PET-MAD's energies favour large dipoles more than r²SCAN's do, so it probably exaggerates differences between layers. The slab's free faces can set its gap. The melt's height is fixed by an assumed volume for each oxide, which the added thickness mostly repeats.", "note": "This is one small glass. Its step scatters from glass to glass by 0.6 to 1.2 V, depending on the layer, so only the mean of many is a prediction. A state's shares are as the DFT code divides it among the atoms, and another division would give other shares.", "zero_of_the_shifts": "The blank only adds HfO₂ to HfO₂, which should shift nothing, yet its vacuum step lies 0.26 ± 0.05 V from that of the stack with no layer, for an unknown cause. So the zero of these shifts is unsure by about that much, and those from the blank were mostly more negative than the measured ones. This layer's mean shift is negative from the blank and positive from the stack with no layer, so the calculation doesn't show which way it moves a threshold.", "threshold_shift_of_all_cells_V": {"mean": -0.075, "standard_error": 0.065, "cells": 125, "mean_from_the_stack_with_no_layer": 0.199}, "r2SCAN": {"vacuum_step_hafnia_less_silica_eV": -1.718, "slab_gap_eV": 3.601, "highest_filled_state_shares": {"O": 0.96, "Si": 0.02, "Hf": 0.0, "Zr": 0.02}, "lowest_empty_state_shares": {"O": 0.4, "Si": 0.0, "Hf": 0.17, "Zr": 0.43}, "threshold_shift_V": 0.442, "largest_force_left_eV_per_angstrom": 0.097, "dopants": {"Zr": {"effective_coordination_number": 5.14, "oxygen_bond_angstrom": 2.062, "share_of_its_oxygens_on_Si": 0.25, "share_of_its_oxygens_on_Hf": 0.69}}, "Si_O_Si_bridges": 43, "oxygens_on_one_Si": 10, "O_O_bonds": 0}, "structure_from_the_learned_potentials": {"cell_angstrom": [10.5, 10.5, 29.0], "elements": "O O O O O O Si O Si Si Si O O O O O Si Si Si O O O O O O Si Si Si O O O Si O O O O Si O O O O Si O O O O Si Si O O Si Si O O Si O O O O O Si Si Si Si O O O Si O O O Si O O Hf O O Hf Hf Hf O O O Hf O O O O Hf O O O Hf O O Hf O O O O Hf O Hf O O Hf O O O O O O Hf Hf Hf O Hf Hf O O O Hf Hf O Hf O O O Hf O Hf O O O O O O O O Hf Hf O O Hf O Zr Zr O O O O Zr Zr O O O O O O O O Zr Zr O O O Zr Zr", "tags": "010001100100101110101101100111011110100001101111011100001100000110101010222211121121122122122121222111221222211122111111122211121211212121222211111111111111111111111111", "positions_angstrom": [[2.609, 7.785, 8.156], [7.841, 4.372, 10.675], [5.663, 5.964, 8.373], [4.306, 8.141, 6.208], [8.296, 1.01, 6.044], [6.61, 8.516, 11.491], [7.04, 10.004, 11.072], [8.242, 5.737, 7.368], [5.286, 4.387, 8.307], [9.059, 3.329, 10.796], [10.488, 8.053, 6.322], [6.395, 3.799, 7.297], [6.099, 3.655, 12.554], [2.153, 3.563, 5.588], [5.421, 3.875, 9.856], [1.917, 9.45, 12.332], [4.572, 3.549, 13.231], [8.825, 5.439, 5.881], [1.309, 8.193, 8.995], [3.838, 4.085, 7.645], [4.139, 1.702, 9.276], [0.487, 7.327, 12.984], [0.274, 1.742, 5.878], [5.979, 6.004, 11.361], [3.636, 5.322, 16.359], [6.728, 1.001, 6.374], [0.624, 3.317, 6.122], [1.36, 0.552, 10.155], [7.741, 6.967, 9.665], [8.118, 9.961, 9.845], [6.477, 1.127, 8.002], [5.276, 0.575, 8.988], [3.786, 3.164, 11.883], [5.743, 0.272, 10.503], [5.321, 7.048, 17.986], [6.797, 8.0, 7.392], [1.056, 3.325, 9.162], [1.538, 8.068, 5.804], [9.853, 0.628, 8.072], [2.889, 5.972, 6.132], [6.051, 10.086, 5.951], [1.646, 7.864, 11.977], [1.23, 1.734, 9.045], [4.785, 4.361, 5.228], [10.346, 0.384, 10.713], [2.475, 3.714, 9.836], [3.318, 2.475, 10.505], [9.202, 0.624, 9.56], [9.567, 6.902, 5.584], [8.554, 2.064, 9.896], [4.028, 6.105, 15.034], [7.232, 7.038, 11.225], [9.976, 4.324, 5.552], [4.895, 9.647, 8.272], [7.15, 6.618, 8.185], [6.222, 2.207, 5.391], [4.414, 2.36, 14.313], [1.197, 7.489, 10.449], [7.487, 4.775, 5.118], [0.604, 3.731, 7.676], [3.409, 4.463, 6.111], [5.507, 8.925, 6.954], [6.265, 3.812, 5.677], [6.297, 4.444, 11.128], [4.089, 4.992, 13.836], [0.049, 7.833, 7.973], [9.253, 2.975, 12.353], [2.859, 7.511, 6.572], [8.308, 6.729, 12.392], [9.984, 9.557, 5.973], [2.463, 1.207, 11.135], [9.77, 0.587, 6.465], [8.897, 3.458, 21.867], [1.904, 8.709, 21.874], [7.148, 10.123, 22.353], [3.648, 1.063, 23.882], [0.108, 4.504, 20.271], [1.705, 1.372, 15.999], [1.707, 8.582, 16.39], [5.399, 2.21, 23.455], [2.153, 7.209, 17.808], [5.571, 1.675, 18.066], [3.653, 8.754, 23.833], [0.113, 0.569, 18.718], [1.762, 1.741, 18.122], [1.901, 5.988, 22.065], [7.15, 6.314, 23.877], [0.062, 7.315, 19.599], [7.149, 4.873, 22.351], [1.9, 3.46, 21.87], [7.744, 7.284, 17.222], [5.403, 3.456, 21.868], [3.649, 10.122, 22.356], [3.618, 7.227, 19.913], [8.899, 8.707, 21.871], [7.231, 0.57, 18.569], [0.151, 6.314, 23.879], [5.398, 0.736, 22.067], [7.15, 1.064, 23.877], [3.603, 1.149, 16.547], [7.066, 5.804, 18.433], [1.732, 4.574, 18.113], [8.899, 2.211, 23.452], [3.651, 3.505, 23.827], [8.946, 1.706, 18.251], [1.902, 7.458, 23.457], [1.9, 0.737, 22.066], [0.149, 1.065, 23.88], [3.652, 6.312, 23.878], [5.314, 9.588, 18.085], [3.589, 4.581, 20.114], [3.679, 2.09, 19.87], [0.15, 10.124, 22.355], [3.65, 4.873, 22.351], [8.935, 8.355, 19.822], [7.185, 7.254, 19.866], [5.45, 3.176, 19.739], [3.59, 5.749, 18.314], [7.224, 4.604, 20.184], [0.171, 9.778, 20.258], [7.171, 2.084, 19.999], [5.4, 7.46, 23.453], [1.9, 2.21, 23.455], [0.149, 8.755, 23.83], [5.322, 8.372, 19.729], [3.743, 9.806, 20.21], [3.148, 7.396, 12.457], [8.9, 0.734, 22.065], [1.85, 8.242, 19.736], [5.398, 8.708, 21.868], [6.276, 8.267, 16.287], [7.106, 9.82, 20.165], [5.4, 5.985, 22.062], [0.622, 3.02, 15.868], [7.147, 8.756, 23.827], [2.961, 7.477, 15.061], [7.15, 3.507, 23.829], [9.531, 0.56, 14.561], [0.147, 3.506, 23.826], [0.15, 4.874, 22.352], [8.9, 7.46, 23.456], [8.901, 5.986, 22.065], [0.149, 2.044, 20.084], [8.942, 3.278, 19.768], [10.427, 8.168, 15.719], [3.433, 9.014, 13.644], [8.313, 1.68, 13.516], [9.86, 5.54, 15.283], [5.432, 6.927, 15.095], [1.668, 9.738, 9.299], [8.845, 4.553, 18.036], [0.038, 4.61, 16.835], [9.377, 7.041, 14.052], [7.034, 2.119, 14.93], [7.13, 10.342, 16.517], [2.021, 9.662, 18.265], [10.414, 3.902, 10.154], [5.1, 9.793, 14.763], [0.393, 0.062, 16.697], [7.965, 8.395, 14.864], [8.993, 9.653, 18.243], [1.793, 3.335, 19.748], [5.453, 1.121, 15.58], [2.256, 10.032, 15.019], [7.542, 0.328, 12.353], [5.465, 4.532, 18.266], [3.716, 0.598, 18.561], [9.06, 9.751, 15.942]]}, "structure_after_r2SCAN": {"cell_angstrom": [10.5, 10.5, 29.0], "elements": "O O O O O O Si O Si Si Si O O O O O Si Si Si O O O O O O Si Si Si O O O Si O O O O Si O O O O Si O O O O Si Si O O Si Si O O Si O O O O O Si Si Si Si O O O Si O O O Si O O Hf O O Hf Hf Hf O O O Hf O O O O Hf O O O Hf O O Hf O O O O Hf O Hf O O Hf O O O O O O Hf Hf Hf O Hf Hf O O O Hf Hf O Hf O O O Hf O Hf O O O O O O O O Hf Hf O O Hf O Zr Zr O O O O Zr Zr O O O O O O O O Zr Zr O O O Zr Zr", "tags": "010001100100101110101101100111011110100001101111011100001100000110101010222211121121122122122121222111221222211122111111122211121211212121222211111111111111111111111111", "positions_angstrom": [[2.609, 7.785, 8.156], [7.92, 4.369, 10.55], [5.663, 5.964, 8.373], [4.306, 8.141, 6.208], [8.296, 1.01, 6.044], [6.654, 8.432, 11.535], [7.05, 9.927, 11.074], [8.242, 5.737, 7.368], [5.286, 4.387, 8.307], [9.079, 3.279, 10.752], [10.488, 8.053, 6.322], [6.395, 3.799, 7.297], [6.306, 3.445, 12.414], [2.153, 3.563, 5.588], [5.464, 3.835, 9.824], [2.158, 9.071, 12.282], [4.822, 3.176, 13.091], [8.825, 5.439, 5.881], [1.298, 8.114, 8.986], [3.838, 4.085, 7.645], [4.123, 1.61, 9.223], [0.759, 6.867, 12.86], [0.274, 1.742, 5.878], [6.072, 5.906, 11.398], [3.895, 4.795, 16.081], [6.728, 1.001, 6.374], [0.624, 3.317, 6.122], [1.306, 0.507, 10.096], [7.75, 6.972, 9.645], [8.113, 9.896, 9.832], [6.477, 1.127, 8.002], [5.305, 0.539, 8.988], [3.988, 2.792, 11.799], [5.754, 0.2, 10.505], [5.566, 6.421, 17.712], [6.797, 8.0, 7.392], [1.104, 3.271, 9.135], [1.538, 8.068, 5.804], [9.853, 0.628, 8.072], [2.889, 5.972, 6.132], [6.051, 10.086, 5.951], [1.856, 7.51, 11.849], [1.295, 1.677, 8.967], [4.785, 4.361, 5.228], [10.308, 0.411, 10.696], [2.501, 3.616, 9.889], [3.303, 2.304, 10.462], [9.158, 0.593, 9.537], [9.567, 6.902, 5.584], [8.501, 2.019, 9.89], [4.256, 5.661, 14.806], [7.3, 6.96, 11.212], [9.976, 4.324, 5.552], [4.895, 9.647, 8.272], [7.15, 6.618, 8.185], [6.222, 2.207, 5.391], [4.775, 1.971, 14.151], [1.25, 7.278, 10.358], [7.487, 4.775, 5.118], [0.604, 3.731, 7.676], [3.409, 4.463, 6.111], [5.507, 8.925, 6.954], [6.265, 3.812, 5.677], [6.393, 4.364, 11.061], [4.236, 4.601, 13.593], [0.049, 7.833, 7.973], [9.299, 2.96, 12.315], [2.859, 7.511, 6.572], [8.476, 6.591, 12.244], [9.984, 9.557, 5.973], [2.399, 1.085, 11.114], [9.77, 0.587, 6.465], [9.161, 2.707, 21.546], [2.168, 7.958, 21.553], [7.412, 9.372, 22.032], [3.912, 0.312, 23.56], [0.372, 3.811, 19.936], [1.973, 0.842, 15.744], [1.919, 8.03, 16.113], [5.663, 1.459, 23.134], [2.357, 6.585, 17.486], [5.853, 1.06, 17.764], [3.917, 8.004, 23.512], [0.383, -0.083, 18.45], [2.022, 1.112, 17.856], [2.165, 5.236, 21.744], [7.414, 5.563, 23.556], [0.281, 6.628, 19.226], [7.413, 4.122, 22.03], [2.164, 2.709, 21.549], [7.992, 6.677, 16.961], [5.667, 2.705, 21.547], [3.913, 9.371, 22.035], [3.839, 6.552, 19.606], [9.163, 7.956, 21.55], [7.509, -0.075, 18.312], [0.415, 5.563, 23.558], [5.662, -0.015, 21.746], [7.414, 0.314, 23.556], [3.878, 0.651, 16.288], [7.315, 5.153, 18.098], [2.04, 3.928, 17.844], [9.163, 1.46, 23.131], [3.915, 2.754, 23.506], [9.22, 1.073, 17.961], [2.166, 6.708, 23.136], [2.164, -0.014, 21.745], [0.413, 0.314, 23.558], [3.916, 5.561, 23.556], [5.623, 8.964, 17.79], [3.874, 3.876, 19.817], [3.965, 1.391, 19.573], [0.414, 9.373, 22.034], [3.914, 4.122, 22.03], [9.162, 7.672, 19.47], [7.44, 6.547, 19.576], [5.715, 2.521, 19.41], [3.839, 5.108, 18.034], [7.471, 3.903, 19.851], [0.437, 9.059, 19.941], [7.43, 1.398, 19.718], [5.664, 6.708, 23.132], [2.164, 1.459, 23.134], [0.413, 8.004, 23.509], [5.574, 7.687, 19.417], [4.024, 9.118, 19.891], [3.378, 6.998, 12.189], [9.164, -0.017, 21.744], [2.062, 7.557, 19.404], [5.662, 7.957, 21.547], [6.567, 7.77, 16.015], [7.37, 9.107, 19.858], [5.664, 5.234, 21.741], [0.864, 2.48, 15.63], [7.411, 8.005, 23.506], [3.199, 6.992, 14.817], [7.414, 2.756, 23.508], [9.798, 0.183, 14.288], [0.411, 2.756, 23.505], [0.414, 4.124, 22.031], [9.164, 6.708, 23.135], [9.165, 5.235, 21.744], [0.413, 1.357, 19.814], [9.206, 2.616, 19.446], [10.624, 7.691, 15.443], [3.759, 8.554, 13.431], [8.585, 1.494, 13.448], [10.118, 5.007, 15.049], [5.663, 6.473, 14.832], [1.583, 9.65, 9.337], [9.106, 3.93, 17.736], [0.317, 4.083, 16.59], [9.632, 6.562, 13.878], [7.372, 1.799, 14.932], [7.411, 9.872, 16.25], [2.27, 9.041, 17.981], [10.458, 3.796, 10.131], [5.386, 9.335, 14.607], [0.66, -0.489, 16.412], [8.191, 7.942, 14.667], [9.248, 9.044, 17.942], [2.074, 2.646, 19.435], [5.761, 0.692, 15.409], [2.567, 9.504, 14.837], [7.565, 0.254, 12.346], [5.701, 3.893, 17.945], [3.99, -0.062, 18.255], [9.316, 9.346, 15.632]]}, "run_times": ["melt and quench of 2 cells with the learned potential PET-MAD, 64 runs (168 atoms): 2,068 to 5,684 s each on 4 vCPUs (AMD EPYC, Intel Xeon).", "r²SCAN relaxation, 127 runs (168 atoms): 86 to 1,013 s each on 16 vCPUs (AMD EPYC, Intel Xeon).", "HSE06 single point, 4 runs (168 atoms): 453 to 601 s each on 16 vCPUs (AMD EPYC)."]}